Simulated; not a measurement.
{"formula": "La2Cu3Au2", "space_group": "C2/m", "property": "orbital make-up of the electronic states", "method": {"name": "r²SCAN, with Löwdin's projections of the states", "program": "our DFT code", "known_error": "In our tests on 61 crystals, our DFT code and VASP agreed within 0.05 eV on a centre and 1 point on a share nine times in ten, but another choice of orbitals often changes a share by 10 to 60% of itself, and typically moves a centre by 0.1 eV, or by 0.3 for an early metal's d and 0.7 for a metal's p."}, "notes": ["Our DFT code projects the states on free atoms' orbitals, made orthogonal by Löwdin's method, and our own script averages over energy, so counts and shares are approximate.", "A shell's centre is the mean energy of the middle 80% of its filled states, over all its element's atoms, and its marks are the means around their 10% and 90% points. Its count includes its share of the bonds, so a formally empty shell has one too.", "Energies are from the Fermi level, and states are counted down to −12 eV, or −17 for La 5d. A shell may have gaps between its marks, so its centre is a mean and needn't be a level. Weight in a distant band can pull a mark far out, and the centre too.", "Densities of states are of both spins, and are converged to about 5%, except beside narrow peaks and in dips. Those at the Fermi level are averaged over about 0.1 eV, so beside a steep edge they take in its tail.", "The rest of the states lies in shells that aren't named, such as most elements' outer s, or in no orbital, as between the atoms. Most metals' empty p shells aren't projected on, so their neighbours' counts and shares take in part of that weight.", "The d shell of La is wide enough to take in part of the neighbours' states, so its weight in the filled states and at the Fermi level can be too high.", "The f shell of La is empty in the free atom, so its count is mixed in from other states, and its weight in the filled states and at the Fermi level depends much on the projection.", "These states are calculated without spin–orbit coupling, which would split Au 5d."], "values": {"filled_shells": {"La 5d": {"electrons_per_atom": 2.2, "centre_eV": -2.58, "lower_mark_eV": -5.7, "upper_mark_eV": -0.3}, "La 4f": {"electrons_per_atom": 0.2, "centre_eV": -2.34, "lower_mark_eV": -5.4, "upper_mark_eV": -0.2}, "Cu 3d": {"electrons_per_atom": 9.7, "centre_eV": -3.0, "lower_mark_eV": -4.2, "upper_mark_eV": -2.2}, "Au 5d": {"electrons_per_atom": 9.6, "centre_eV": -5.17, "lower_mark_eV": -5.9, "upper_mark_eV": -3.5}}, "states_at_the_fermi_level_per_eV_per_atom": 0.51, "mean_states_per_eV_per_atom_in_ranges_from_the_fermi_level": {"−1.5 to 0 eV": 0.41, "−0.3 to 0 eV": 0.43, "0 to 0.3 eV": 0.62, "0 to 1.5 eV": 0.84}, "shares_at_the_fermi_level_percent": {"La 5d": 49, "Cu 3d": 6, "La 4f": 6, "Au 5d": 3, "the rest": 36}, "states_at_the_fermi_level_per_eV_per_atom_of_its_element": {"La 5d": 0.87, "La 4f": 0.1, "Cu 3d": 0.074, "Au 5d": 0.055}}, "structure": {"cell": {"a": 10.476, "b": 4.381, "c": 6.731, "beta": 105.16}, "sites": [["La", "4i", 0.334, 0, 0.2758], ["Cu", "2a", 0, 0, 0], ["Cu", "4i", 0.0604, 0, 0.3738], ["Au", "4i", 0.3822, 0, 0.806]], "relaxed_in": "r²SCAN", "starting_structure": "a calculated one from the Alexandria database"}, "ground_state": {"method": "r²SCAN", "program": "our DFT code", "energy_above_hull_meV_per_atom": 64, "magnetic_order": "none"}, "notes_on_the_results": {"notes": ["Within 1.5 eV of the Fermi level the density of states, per eV and atom and averaged over about 0.1 eV, is highest (0.96) at +0.85 eV. Within 1.5 eV of the Fermi level it is lowest (0.30) at −1.15 eV."]}, "run_times": {"this_property": ["Our DFT code, r²SCAN single point with density of states (7 atoms, 486 k-points, 2,560-point k-mesh for the density of states): 61 s on 16 vCPUs (Intel Xeon)."]}}